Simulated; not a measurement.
{"formula": "Cu2CdSiSe2S2", "space_group": "Fmm2", "property": "Raman spectrum", "method": {"name": "harmonic modes at Γ, from force constants, Born charges and Raman tensors by perturbation theory in r²SCAN, with Placzek's formula for a powder's areas at 532 nm and 300 K, off resonance", "program": "The DFT code, with our own scripts for the modes, their symmetries and their areas", "known_error": "In our tests on 40 insulators, half of 110 measured Raman lines were met within 1.4%, and nine in ten within 7%; the line of largest area was the one that is measured strongest in 8 of 10 crystals (whose spectra we took from memory), and no efficiency was set against a measured one."}, "notes": ["Strongest means of largest area. Widths aren't calculated, and a narrow line may stand taller.", "Only a few kinds of bond are examined in naming a mode's motion, so it may also stretch others.", "Copper's filled 3d levels lie too high in r²SCAN, which often makes the gap far too narrow, so the electrons' response may be several times too large.", "Stability away from Γ wasn't calculated.", "The remaining notes are on the crystal's structure and ground state.", "r²SCAN puts Cu's and Ag's filled d levels too high, so such a compound's gap is typically 0.6 to 1.1 eV too narrow, and can close."], "caution": "Some of these results are doubtful; see the notes after them.", "structure": {"cell": {"a": 7.89, "b": 7.926, "c": 10.578}, "sites": [["Cu", "8b", 0.25, 0.25, 0], ["Cd", "4a", 0, 0, 0.2286], ["Si", "4a", 0, 0, 0.7305], ["Se", "8c", 0, 0.2241, 0.8669], ["S", "8d", 0.2169, 0, 0.6061]], "relaxed_in": "r²SCAN", "starting_structure": "a calculated one from the Open Quantum Materials Database"}, "values": {"lines_allowed_by_symmetry": 21, "strongest_line_cm-1": 266, "strongest_line_percent_of_area": 31, "strongest_line_efficiency_1e-9_per_cm_per_sr": 2900, "total_efficiency_1e-9_per_cm_per_sr": 9200, "lines": [{"frequency_cm-1": 51, "symmetry": "B2", "area_percent_of_strongest": "<1", "kinetic_energy_and_motion": "Cu 41%, Cd 32%, Se 18%"}, {"frequency_cm-1": 53, "symmetry": "B1", "area_percent_of_strongest": "<1", "kinetic_energy_and_motion": "Cd 52%, Cu 24%"}, {"frequency_cm-1": 72, "symmetry": "A2", "area_percent_of_strongest": 5, "kinetic_energy_and_motion": "Cu 84%"}, {"frequency_cm-1": 79, "symmetry": "A1", "area_percent_of_strongest": 6, "kinetic_energy_and_motion": "Cd 63%"}, {"frequency_cm-1": 105, "symmetry": "B2", "area_percent_of_strongest": 2, "kinetic_energy_and_motion": "Cu 72%, Se 22%"}, {"frequency_cm-1": 111, "symmetry": "B1", "area_percent_of_strongest": "<1", "kinetic_energy_and_motion": "Cu 82%"}, {"frequency_cm-1": 145, "symmetry": "A1", "area_percent_of_strongest": 13, "kinetic_energy_and_motion": "Cu 62%, Se 28%"}, {"frequency_cm-1": 153, "symmetry": "B2", "area_percent_of_strongest": 4, "kinetic_energy_and_motion": "Se 36%, Cu 33%, Cd 24%"}, {"frequency_cm-1": 164, "symmetry": "B1", "area_percent_of_strongest": 14, "kinetic_energy_and_motion": "Cu 49%, Se 27%"}, {"frequency_cm-1": 182, "symmetry": "A2", "area_percent_of_strongest": 3, "kinetic_energy_and_motion": "Se 86%"}, {"frequency_cm-1": 190, "symmetry": "B2", "area_percent_of_strongest": 2, "kinetic_energy_and_motion": "Se 70%, Cd 20%"}, {"frequency_cm-1": 201, "symmetry": "A1", "area_percent_of_strongest": 12, "kinetic_energy_and_motion": "Se 86%"}, {"frequency_cm-1": 209, "symmetry": "B1", "area_percent_of_strongest": 35, "kinetic_energy_and_motion": "S 34%, Se 27%, Si 18%"}, {"frequency_cm-1": 256, "symmetry": "B1", "area_percent_of_strongest": 7, "kinetic_energy_and_motion": "S 83%"}, {"frequency_cm-1": 266, "symmetry": "A1", "area_percent_of_strongest": 100, "kinetic_energy_and_motion": "S 71%, Se 25%"}, {"frequency_cm-1": 271, "symmetry": "B2", "area_percent_of_strongest": 53, "kinetic_energy_and_motion": "S 75%, Cu 18%"}, {"frequency_cm-1": 292, "symmetry": "A2", "area_percent_of_strongest": 6, "kinetic_energy_and_motion": "S 95%"}, {"frequency_cm-1": 312, "symmetry": "A1", "area_percent_of_strongest": 50, "kinetic_energy_and_motion": "S 71%, Si 15%"}, {"frequency_cm-1": 393, "symmetry": "B2", "area_percent_of_strongest": "<1", "kinetic_energy_and_motion": "Si 84%, Se 16%; stretches Si–Se"}, {"frequency_cm-1": 462, "symmetry": "B1", "area_percent_of_strongest": 2, "kinetic_energy_and_motion": "Si 59%, S 41%; stretches Si–S"}, {"frequency_cm-1": 463, "symmetry": "A1", "area_percent_of_strongest": 3, "kinetic_energy_and_motion": "Si 65%, S 31%; stretches Si–S and Si–Se"}], "optical_modes_by_where_symmetry_allows_them": {"Raman": "3A2", "Raman and infrared": "6A1 + 6B1 + 6B2"}, "mean_electronic_permittivity": 7.54}, "ground_state": {"method": "r²SCAN", "program": "dft", "energy_above_hull_meV_per_atom": 15, "magnetic_order": "none"}, "notes_on_the_results": {"notes": ["In the vibration at 266 cm⁻¹, with the largest move of an atom taken as 0.1 Å, the first-order changes of length include +0.02 Å for Si–S (2.16 Å long), +0.05 Å for Si–Se (2.29 Å long), −0.04 Å for Cu–S (2.29 Å long), −0.02 Å for Cu–Se (2.43 Å long) and +0.08 Å for Cd–S (2.58 Å long).", "With a least direct gap of only 1.10 eV in r²SCAN, the Raman strengths are rough, and in our test a gap of 1.2 eV gave ZnO the wrong strongest line. They grow fast as a gap narrows, so any error in the gap shows in them, and a laser of 2.33 eV that is near the real gap, or above it, gives other strengths, by resonance.", "Polar modes are given at their transverse frequencies, with only the Raman area that is scattered within about 15 cm⁻¹ of those. Their longitudinal and oblique waves scatter at other frequencies, up to 489 cm⁻¹, and are left out of the lines, the total and the shares."]}, "run_times": {"this_property": ["r²SCAN DFPT Γ-point phonons, permittivity and Born charges with their ground state (8 atoms, 128 k-points, further k-points of its own for the field's response): 75 s on 16 vCPUs (AMD EPYC).", "r²SCAN DFPT Raman tensors and χ⁽²⁾ with their ground state (8 atoms, 4×4×4 k-mesh, 9×9×9 k-mesh for the density and further k-points of its own for the field's response): 7.6 min on 16 vCPUs (AMD EPYC).", "Together these used 2.4 vCPU-hours."]}}